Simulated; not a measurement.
{"formula": "Cu3Bi", "space_group": "P-3m1", "property": "band gap", "method": {"name": "HSE06, without phonons or spin–orbit coupling, but for the values that name the coupling", "program": "dft", "known_error": "In our tests HSE06 closed several narrow gaps, of up to 0.3 eV, and an optical one of 0.75 eV. A zero can also be false where the real crystal has a lower symmetry."}, "values": {"band_gap_eV": 0.0, "band_gap_with_spin_orbit_eV": 0.0}, "structure": {"cell": {"a": 4.053, "c": 9.457}, "sites": [["Cu", "2c", 0, 0, 0.1303], ["Cu", "2d", "1/3", "2/3", 0.0515], ["Cu", "2d", "1/3", "2/3", 0.7962], ["Bi", "2d", "1/3", "2/3", 0.3479]], "relaxed_in": "r²SCAN+rVV10", "starting_structure": "a guess, made by putting other elements into another crystal's structure, and relaxing or resizing it with learned potentials"}, "ground_state": {"method": "r²SCAN+rVV10", "program": "dft", "energy_above_hull_meV_per_atom": 113, "band_gap_eV": 0.0, "band_gap_with_spin_orbit_eV": 0.0, "magnetic_order": "none"}, "notes_on_the_results": {"notes": ["When HSE06 is made self-consistent with spin–orbit coupling, there is still no gap."]}, "run_times": {"this_property": ["HSE06 single point with band energies (8 atoms, 144 k-points, bands at 7 k-points): 18 s on 16 vCPUs (AMD EPYC).", "r²SCAN+SOC single point with band energies (8 atoms, 243 k-points, with a search for the band edges over many further k-points): 9 s on 16 vCPUs (AMD EPYC).", "HSE06+SOC single point with band energies (8 atoms, 144 k-points, bands at 3 k-points): 3.2 min on 32 vCPUs (Intel Xeon).", "r²SCAN single point, 2 runs (8 atoms): 8 s (72 k-points) and 30 s (882 k-points) on 4 vCPUs (Intel Xeon).", "r²SCAN single point with band energies (8 atoms, 450 k-points, bands at 206 k-points): 7 s on 16 vCPUs (AMD EPYC).", "Together these used 1.9 vCPU-hours."]}}